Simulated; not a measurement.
{"formula": "PtSe2", "space_group": "P-3m1", "property": "shifts of the vibrations at Γ with pressure", "method": {"name": "harmonic modes at Γ, from force constants by displacements in r²SCAN+rVV10, in cells with 2% less and more volume, with the shape and atoms relaxed", "program": "The DFT code, with our own scripts for the modes and their slopes", "known_error": "In our only test on a metal, Sb, the slope was nearly twice the measured one, while in 14 insulators without moments, half of 62 measured slopes, all under 10 cm⁻¹ per GPa, were met within 0.4."}, "notes": ["A Grüneisen parameter is −d ln ν/d ln V, and a slope is that times the frequency over the bulk modulus, both at zero pressure and 0 K.", "In our tests on 20 non-magnetic metals in r²SCAN, 1.5 times the k-points along each axis changed the highest line's Grüneisen parameter by 3% or less in 18, and by 10 and 14% in the other two.", "In our tests, two codes' Grüneisen parameters differed by up to 0.15 for lines above 170 cm⁻¹, and mostly by up to 0.4 for those from 90 to 150, and none under 90 was compared.", "The k-points can move a metal's low modes far: in our tests a denser mesh raised one by half in one metal, and made a large imaginary one real in another.", "The values leave out spin–orbit coupling."], "caution": "Some of these results are doubtful; see the notes after them.", "values": {"highest_mode_slope_cm-1_per_GPa": -1.8, "highest_mode_gruneisen_parameter": -0.17, "least_gruneisen_parameter_of_modes_from_50_cm-1": -0.18, "modes": [{"frequency_cm-1": 177, "symmetry": "Eg", "allowed_in": "Raman", "gruneisen_parameter": -0.18, "slope_cm-1_per_GPa": -1.5, "kinetic_energy_and_motion": "Se 100%"}, {"frequency_cm-1": 207, "symmetry": "A1g", "allowed_in": "Raman", "gruneisen_parameter": 0.2, "slope_cm-1_per_GPa": 2.0, "kinetic_energy_and_motion": "Se 100%"}, {"frequency_cm-1": 214, "symmetry": "Eu", "allowed_in": "infrared", "gruneisen_parameter": -0.01, "slope_cm-1_per_GPa": -0.1, "kinetic_energy_and_motion": "Se 55%, Pt 45%; stretches Pt–Se"}, {"frequency_cm-1": 228, "symmetry": "A2u", "allowed_in": "infrared", "gruneisen_parameter": -0.17, "slope_cm-1_per_GPa": -1.8, "kinetic_energy_and_motion": "Se 55%, Pt 45%"}], "bulk_modulus_GPa": 21, "percent_change_of_axes_for_1_percent_of_volume": {"a": -0.06, "c": 1.12}}, "structure": {"cell": {"a": 3.729, "c": 5.27}, "sites": [["Pt", "1a", 0, 0, 0], ["Se", "2d", "1/3", "2/3", 0.2465]], "relaxed_in": "r²SCAN+rVV10", "starting_structure": "a calculated one from the Open Quantum Materials Database"}, "ground_state": {"method": "r²SCAN+rVV10", "program": "dft", "energy_above_hull_meV_per_atom": 0, "magnetic_order": "none"}, "notes_on_the_results": {"notes": ["If it's really a metal, free electrons largely hide the infrared lines.", "A separate calculation of its harmonic spectrum, by frozen waves, found no imaginary mode at its own wavevectors.", "The remaining notes are on the crystal's structure and ground state.", "The crystal's relaxation moved far from the starting structure.", "The crystal's relaxation began in space group C2/m with 3 atoms in the primitive cell, and ended within 0.03 Å of the higher symmetry of space group P-3m1."]}, "run_times": {"this_property": ["r²SCAN+rVV10 relaxation in a fixed cell, 7 runs (3 atoms, 3,456 k-points): from 15 s (1 step) to 24 s (3 steps) on 16 vCPUs (AMD EPYC), summing to 2.3 min.", "r²SCAN+rVV10 finite-difference Γ-point phonons with their ground state, 3 runs (3 atoms, 3,300 k-points): 2.0 to 2.4 min each on 16 vCPUs (AMD EPYC), summing to 6.8 min.", "Together these used 2.4 vCPU-hours."]}}